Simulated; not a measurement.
{"material": "amorphous La₂Si₂O₇", "defect": "interstitial Cl", "method": "These results are calculated by density functional theory, in the hybrid HSE06 unless a key names another functional. The film is modelled by 6 periodic cells, with no surface, which were chosen from 8 for a low energy, a wide gap and few dangling bonds. First the learned potential PET-MAD-S 1.6 quenched them from the melt at about 70 K/ps, with springs to keep hot anions from pairing. r²SCAN then aged each by keeping whichever of over 100 local disturbances lowered it, and r²SCAN+rVV10 relaxed it to zero stress. Plain r²SCAN then relaxed its atoms once more. Each site is a random hollow of a cell. The film only relaxes about the defect, and isn't melted or annealed with it, so an impurity that was there during growth may be bonded otherwise. The search can move the defect by a bond or more, and to another place at each charge. Our plane-wave PAW DFT code relaxed each charge at fixed volume and spin, first in r²SCAN (500 eV) from distorted starts and from the neighbouring charges' structures, and then in HSE06 (450 eV) from the best of those, at Γ. Spin–orbit coupling and zero-point motion are left out. Charged cells have Kumagai and Oba's correction, and vertical levels that of Gake et al., both in our own code, with the film's dielectric constants from perturbation theory in r²SCAN, at Γ in one to three of its cells.", "known_error": "In our tests, mostly on vacancies, H and main-group guests in oxides and nitrides, a site's thermodynamic level in HSE06 moved by 0.05 eV in VASP at the same structures (root mean square), by 0.2 in a cell four times as large, and by 0.2 with 60% more starts, which moved a mean of six sites by 0.1. Most hardly moved, and a few by 1 eV or more. Those starts moved HSE06's vertical levels by 0.4 eV, and formation energies in both HSE06 and r²SCAN by 0.2, apart from two sites in Si₃N₄. Where we compared them, HSE06's gaps of such cells lay from about 1.5 eV under measured ones (SiO₂ and AlN) to about 1 over (Nb₂O₅), so whether a level near an edge is in a real film's gap isn't settled.", "check_against_measurements": "In HSE06, eleven vertical levels in amorphous oxides were 0.9 eV from measured absorption, photoemission and detrapping energies (root mean square), which misses our bar of 0.6, though an absorption also has the attraction that these leave out. The error in a change was 1.2 eV, against 2.1 for predicting none. HSE06's thermodynamic levels in two silicate glasses failed against redox potentials in melts: under 80% of pairs were in order, and changes were worse than predicting none. A melt compensates each charge and these cells don't, and the errors follow the defect's charge, by about 1 eV for each unit.", "definitions": "A level is the Fermi level at which two relaxed charges are equal in energy, whatever barrier lies between them. A vertical level keeps the atoms of its first charge, and has no attraction between electron and hole. Each method's edges are its own highest filled and lowest empty levels of the same cell with nothing added. They can be tail states, and they and the film's own traps can lie on the miscoordinated atoms that a fast quench leaves. U is the level at which a charge gains an electron less that at which it loses one. It is given only at sites where every carrier is on or beside the defect, so its mean needn't be the difference of the mean levels. A carrier counts as spread if under about half of it lies in a sphere of 15 atoms' volume. So small a cell can't hold a shallow, hydrogen-like state. A state with no unpaired electron is spin-restricted. Each method has its own state of each charge, which is the lowest that it found, except that one with a spread carrier has to be 0.7 eV lower to count, and one with a carrier trapped elsewhere 0.5 eV. Charges that weren't tried can be lower, as the film itself can trap further carriers. A bond is any contact within 0.45 Å of the covalent radii's sum that no third atom bridges at over 80°. Formation energies have the Fermi level at the method's own valence edge, and exchange atoms with Cl₂ molecules. They leave out what the glass itself gained, where undoing the defect shows a gain. An atom's spin or share is that in its Voronoi cell.", "charges_tried": ["+1", "0", "−1"], "site": "3 of 6", "place_angstrom": [3.53, 3.59, 3.44], "the_host_cells_atoms_by_number_of_bonds_in_r2scan": {"La": {"6": 5, "7": 5, "8": 8, "9": 2}, "O": {"2": 6, "3": 41, "4": 23}, "Si": {"4": 20}}, "structure_before_relaxing_made_from_the_r2scan_host": {"lattice_angstrom": [[11.81, 0.289, 0.08], [0.31, 12.136, 0.123], [0.08, 0.119, 11.095]], "positions_angstrom": {"La1": [2.9, 0.61, 9.01], "La2": [9.07, 11.28, 7.89], "La3": [2.31, 6.81, 6.13], "La4": [4.66, 9.2, 4.37], "La5": [11.25, 7.56, 8.66], "La6": [0.6, 5.82, 1.47], "La7": [6.81, 10.69, 10.8], "La8": [9.57, 10.45, 2.65], "La9": [7.9, 5.48, 3.85], "La10": [0.97, 10.53, 6.26], "La11": [8.56, 6.99, 11.6], "La12": [9.14, 1.71, 4.58], "La13": [5.06, 5.18, 8.79], "La14": [9.19, 1.2, 11.03], "La15": [0.87, 11.96, 1.95], "La16": [0.75, 3.51, 7.18], "La17": [2.43, 9.13, 9.3], "La18": [5.68, 0.38, 2.59], "La19": [8.43, 3.97, 7.58], "La20": [3.41, 3.12, 1.04], "O21": [3.61, 7.03, 4.22], "O22": [7.1, 0.71, 9.63], "O23": [8.94, 7.86, 9.38], "O24": [3.94, 8.6, 0.26], "O25": [1.64, 11.87, 4.22], "O26": [6.65, 7.6, 4.76], "O27": [5.0, 1.09, 6.69], "O28": [6.82, 0.6, 4.6], "O29": [8.92, 9.14, 4.76], "O30": [3.34, 6.92, 8.65], "O31": [2.51, 10.79, 0.04], "O32": [4.67, 9.29, 6.69], "O33": [6.91, 8.97, 8.21], "O34": [2.03, 9.01, 4.79], "O35": [6.86, 9.89, 3.4], "O36": [3.17, 5.23, 2.19], "O37": [11.98, 10.16, 3.12], "O38": [2.94, 4.69, 10.07], "O39": [4.77, 1.83, 10.42], "O40": [10.56, 5.8, 10.9], "O41": [9.24, 3.58, 9.91], "O42": [4.37, 11.6, 4.32], "O43": [10.91, 11.25, 0.69], "O44": [5.34, 5.19, 3.84], "O45": [10.7, 5.78, 3.21], "O46": [1.29, 7.5, 2.7], "O47": [10.44, 9.49, 6.88], "O48": [10.03, 0.85, 8.82], "O49": [5.5, 2.84, 2.14], "O50": [9.65, 4.89, 5.37], "O51": [5.05, 7.22, 2.17], "O52": [1.03, 3.55, 1.19], "O53": [6.73, 11.1, 6.85], "O54": [10.39, 2.67, 6.82], "O55": [5.1, 10.7, 8.98], "O56": [7.32, 4.92, 1.54], "O57": [7.09, 2.51, 0.25], "O58": [8.72, 7.52, 6.82], "O59": [2.34, 10.97, 8.01], "O60": [1.3, 5.56, 8.09], "O61": [6.45, 3.23, 8.85], "O62": [10.83, 12.27, 6.54], "O63": [1.3, 6.91, 10.31], "O64": [0.58, 4.98, 5.29], "O65": [9.18, 10.7, 10.1], "O66": [11.88, 3.7, 9.9], "O67": [11.14, 1.9, 0.81], "O68": [4.91, 10.83, 1.3], "O69": [2.7, 1.45, 5.34], "O70": [0.65, 1.19, 7.76], "O71": [4.4, 5.44, 6.44], "O72": [7.17, 6.17, 8.38], "O73": [11.66, 9.65, 9.78], "O74": [9.96, 8.83, 0.77], "O75": [7.87, 11.76, 1.43], "O76": [10.86, 7.32, 5.41], "O77": [6.65, 8.42, 11.42], "O78": [1.23, 8.38, 7.42], "O79": [2.95, 1.18, 2.58], "O80": [3.14, 2.72, 7.54], "O81": [4.57, 3.16, 5.2], "O82": [2.78, 9.71, 2.43], "O83": [7.78, 1.22, 6.79], "O84": [5.24, 6.3, 10.8], "O85": [10.06, 0.36, 3.17], "O86": [8.05, 2.83, 2.81], "O87": [6.83, 4.41, 5.77], "O88": [8.32, 7.65, 2.77], "O89": [1.84, 1.67, 10.84], "O90": [10.46, 5.19, 8.32], "Si91": [5.71, 10.0, 7.66], "Si92": [2.77, 0.45, 4.03], "Si93": [7.58, 8.55, 3.9], "Si94": [3.86, 2.16, 6.22], "Si95": [6.98, 3.34, 1.68], "Si96": [10.54, 10.11, 10.84], "Si97": [2.23, 5.96, 9.38], "Si98": [3.55, 10.04, 1.01], "Si99": [6.31, 2.08, 9.98], "Si100": [10.89, 1.29, 7.54], "Si101": [7.85, 7.6, 8.21], "Si102": [5.18, 7.51, 0.56], "Si103": [0.5, 2.51, 0.08], "Si104": [10.47, 4.58, 9.84], "Si105": [1.49, 8.96, 3.25], "Si106": [4.2, 6.11, 3.05], "Si107": [10.94, 5.74, 4.8], "Si108": [9.76, 8.39, 5.94], "Si109": [5.27, 4.61, 5.38], "Si110": [6.45, 0.54, 6.17], "Cl111": [3.53, 3.59, 3.44]}}, "gap_in_hse06_ev": 5.94, "gap_in_r2scan_ev": 4.68, "levels": [{"charges": "+1/0", "above_valence_edge_in_hse06_ev": 1.42, "below_conduction_edge_in_hse06_ev": 4.52, "above_valence_edge_in_r2scan_ev": 0.48}, {"charges": "0/−1", "above_valence_edge_in_hse06_ev": 0.76, "below_conduction_edge_in_hse06_ev": 5.18, "above_valence_edge_in_r2scan_ev": 0.1}, {"charges": "+1/−1", "above_valence_edge_in_hse06_ev": 1.09, "below_conduction_edge_in_hse06_ev": 4.85, "above_valence_edge_in_r2scan_ev": 0.29}], "vertical_levels": [{"from_charge": "+1", "to_charge": "0", "above_valence_edge_in_hse06_ev": 5.42, "below_conduction_edge_in_hse06_ev": 0.52}, {"from_charge": "0", "to_charge": "−1", "above_valence_edge_in_hse06_ev": 2.67, "below_conduction_edge_in_hse06_ev": 3.27}], "u_by_charge_in_hse06_ev": {"0": -0.66}, "states_in_hse06": [{"charge": "+1", "unpaired_electrons": 0, "carriers": "on or beside the defect", "lowest_of_the_charges_tried_at_fermi_levels": "below 1.09 eV", "formation_energy_in_hse06_ev": -0.84, "formation_energy_in_r2scan_ev": -0.35, "correction_included_in_hse06_ev": 0.28, "bonds_of_the_added_Cl": "O at 1.93, O at 1.94, La at 3.10 Å", "new_bonds_between_anions": ["O36–Cl111 at 1.94 Å", "O64–Cl111 at 1.93 Å"], "other_minima": [{"uncorrected_energy_over_this_in_hse06_ev": 0.62, "unpaired_electrons": 2, "carriers": "some trapped elsewhere in the film"}], "unpaired_electrons_tried_in_either_method": [0, 2], "starts": {"HSE06": 2, "r²SCAN": 24}, "largest_force_ev_per_angstrom": 0.022, "relaxed_positions_of_atoms_that_moved_over_0.15_angstrom": {"La3": [2.72, 7.14, 6.39], "La4": [4.83, 9.34, 4.28], "La6": [0.31, 5.95, 1.43], "La11": [8.41, 6.99, 11.46], "La16": [0.82, 3.44, 7.31], "La17": [2.22, 9.17, 9.52], "O21": [3.74, 7.21, 4.32], "O29": [9.09, 8.86, 4.56], "O30": [3.37, 7.02, 8.79], "O35": [7.05, 9.83, 3.32], "O36": [3.16, 5.23, 2.53], "O46": [1.34, 7.59, 2.47], "O47": [10.42, 9.37, 6.78], "O50": [9.55, 4.67, 5.34], "O52": [1.0, 3.72, 1.12], "O60": [1.43, 5.61, 7.96], "O64": [0.41, 4.52, 5.15], "O71": [4.55, 5.51, 6.58], "O76": [10.88, 7.05, 5.57], "O88": [8.2, 7.44, 2.62], "Si93": [7.65, 8.42, 3.78], "Si106": [4.28, 6.22, 3.22], "Si107": [10.81, 5.55, 4.81], "Si108": [9.78, 8.22, 5.88], "Cl111": [1.84, 4.84, 3.9]}}, {"charge": "0", "unpaired_electrons": 1, "carriers": "on or beside the defect", "formation_energy_in_hse06_ev": 0.58, "formation_energy_in_r2scan_ev": 0.13, "bonds_of_the_added_Cl": "La at 2.98, La at 3.13, La at 3.41 Å", "atoms_with_most_spin": [{"atom": "O25", "spin": 0.53, "from_the_added_atom_angstrom": 2.5, "bonds": "Si at 1.67, La at 2.49, La at 2.68 Å"}, {"atom": "Cl111", "spin": 0.42}], "unpaired_electrons_tried_in_either_method": [1], "starts": {"HSE06": 2, "r²SCAN": 23}, "largest_force_ev_per_angstrom": 0.025, "relaxed_positions_of_atoms_that_moved_over_0.15_angstrom": {"La17": [2.32, 9.08, 9.4], "O27": [5.14, 1.18, 6.73], "O46": [1.29, 7.59, 2.57], "O69": [2.86, 1.31, 5.4], "Cl111": [0.32, 2.01, 4.06]}}, {"charge": "−1", "unpaired_electrons": 0, "lowest_of_the_charges_tried_at_fermi_levels": "above 1.09 eV", "formation_energy_in_hse06_ev": 1.34, "formation_energy_in_r2scan_ev": 0.22, "correction_included_in_hse06_ev": 0.0, "bonds_of_the_added_Cl": "La at 2.83, La at 3.08, La at 3.23 Å", "unpaired_electrons_tried_in_either_method": [0], "starts": {"HSE06": 1, "r²SCAN": 14}, "largest_force_ev_per_angstrom": 0.012, "relaxed_positions_of_atoms_that_moved_over_0.15_angstrom": {"La15": [0.68, 12.11, 2.25], "La16": [0.72, 3.47, 7.0], "O25": [1.79, 11.69, 4.32], "O46": [1.3, 7.61, 2.46], "O54": [10.35, 2.68, 6.97], "O64": [0.61, 5.2, 5.31], "O69": [2.83, 1.33, 5.37], "Cl111": [0.07, 2.38, 4.02]}}]}